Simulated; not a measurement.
{"formula": "La2Rh3PdSb4", "space_group": "P-4m2", "property": "plasma frequency and Fermi velocity", "method": {"name": "r²SCAN", "program": "The DFT code and BoltzTraP2 26.3.1", "known_error": "In our tests on 28 metals, its plasma frequencies missed the measured ones by 13% in the median and were mostly too high, most of all in the magnets Fe and FeSn, at 1.7 and 2.6 times the measured."}, "notes": ["BoltzTraP2 interpolated the bands from 234 irreducible k-points. The sums over the Fermi surface are at 300 K, without spin–orbit coupling. The plasma frequency is Drude's, unscreened. All electrons are taken to have one mean free path λ, which isn't calculated. Correlations that make electrons heavier are left out."], "values": {"plasma_frequency_eV": 3.81, "rms_fermi_velocity_1e5_m_per_s": 4.55, "resistivity_times_mean_free_path_1e-16_ohm_m2": 16.3, "lowest_plasma_frequency_eV": 2.7, "highest_plasma_frequency_eV": 4.27, "resistivity_times_mean_free_path_along_best_axis_1e-16_ohm_m2": 13.2, "resistivity_times_mean_free_path_along_worst_axis_1e-16_ohm_m2": 30.0}, "structure": {"cell": {"a": 4.622, "c": 10.321}, "sites": [["La", "2g", 0, 0.5, 0.2472], ["Rh", "1a", 0, 0, 0], ["Rh", "2g", 0, 0.5, 0.6176], ["Pd", "1b", 0.5, 0.5, 0], ["Sb", "1c", 0.5, 0.5, 0.5], ["Sb", "1d", 0, 0, 0.5], ["Sb", "2g", 0, 0.5, 0.8691]], "relaxed_in": "r²SCAN", "starting_structure": "a calculated one from the Alexandria database"}, "ground_state": {"method": "r²SCAN", "program": "dft", "energy_above_hull_meV_per_atom": 11, "magnetic_order": "none"}, "notes_on_the_results": {"notes": ["The plasma frequency is 4.27 eV in the ab plane and 2.70 along c, with a root mean square of 3.81. On their own k-mesh, these sums have 0.59 states per eV and atom at the Fermi level.", "The resistivity times λ is 13.2 × 10⁻¹⁶ Ω m² in the ab plane and 30.0 along c, with a harmonic mean of 16.3."]}, "run_times": {"this_property": ["r²SCAN single point with band energies (10 atoms, 196 k-points, bands at 42 k-points): 24 s on 4 vCPUs (AMD EPYC).", "r²SCAN single point with band energies, 4 runs (10 atoms, 196 k-points): from 13 s (bands at 105 k-points) to 38 s (bands at 320 k-points) on 16 vCPUs (AMD EPYC), summing to 1.8 min.", "BoltzTraP2, band interpolation and Boltzmann transport, 3 runs (10 atoms, 6 bands): from 4 s (42 irreducible k-points) to 5 s (234 irreducible k-points) on 4 vCPUs (AMD EPYC), summing to 13 s.", "Together these used 31 vCPU-minutes."]}}